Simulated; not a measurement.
{"title": "P in place of Si, by its depth in Cl-covered Si(110)", "sort": "surface segregation", "process": "epitaxy on Si from the vapour, or its doping, pretreatment or contamination", "equation": "P (deep) + Si (shallow) → P (shallow) + Si (deep)", "surface": "Cl-covered Si(110): unreconstructed. Each dangling bond bears Cl. That layer is crowded, so taking an atom from it also relieves strain.", "series": [{"series": "surface segregation, as the face changes (dopant: P; crystal: Si; cover: Cl)", "what_changes": "the face", "here": "(110)"}, {"series": "surface segregation, as the cover changes (dopant: P; crystal: Si; face: (110))", "what_changes": "the cover", "here": "Cl"}, {"series": "surface segregation, as the dopant changes (crystal: Si; face: (110); cover: Cl)", "what_changes": "the dopant", "here": "P"}, {"series": "surface segregation, as the crystal changes (dopant: P; face: (110); cover: Cl)", "what_changes": "the crystal", "here": "Si"}], "method": {"slab": "The slab has 9 atomic layers, and was built at the bulk's r²SCAN+rVV10 lattice constants. Its lowest layer is held, as is the underside's ending of H. The top's reconstruction and cover were chosen, and weren't tested against others. The dopant was relaxed from the lattice's sites. No other form, such as an interstitial, was searched for. For this record DFT relaxed all but the 24 held atoms of the slab's 132 (Si₁₀₇PH₁₂Cl₁₂), in a periodic cell of 11.53 by 10.87 Å at 90° (1.25 nm²) that is 30 Å high.", "dft": "Plane-wave PAW DFT in our DFT code, with a cutoff of 510 eV (around which the plane waves fade out), a 2×2 mesh of k-points shifted from Γ by 0.5 and 0.5 of a step, Gaussian smearing of 0.02 eV and a dipole correction. Each gas is one molecule in a box, at the same cutoff. Structures were converged on r²SCAN+rVV10's own forces, to 0.03 eV/Å unless a doubt says otherwise, by our optimiser, in which a learned potential only chooses the next point. Each energy is then a single point with a search for lower electronic states, magnetic ones included. The values in HSE06-D3(BJ), rev-vdW-DF2, RPBE and ωB97M-V are such single points on r²SCAN+rVV10's structures, and not those methods' own minima or saddles. RPBE has no dispersion term, so can put a state that dispersion binds, as it does a large adsorbed molecule, far too high.", "search": "Each slab was relaxed by DFT from the built lattice, with no search for rebuilt forms, so a lower form may exist.", "warnings": "The optimiser's points go through the program's interface for dynamics, which can warn of a trajectory's energy whenever the search jumps to an unrelated structure. A real change of electronic state at a given structure shows against its single point, and is then listed as a doubt."}, "known_errors": ["This sort of step missed our check against measurements. Against 6 measured segregation enthalpies on Si(001) and Ge(001), r²SCAN+rVV10 was off by 0.29 eV on average (53% of their mean size), and too low in 4. On the same structures the error was 0.30 eV (53%) in HSE06-D3(BJ), 0.26 eV (47%) in rev-vdW-DF2, 0.28 eV (51%) in RPBE. Of 9 differences over 0.3 eV between those cases, r²SCAN+rVV10 had the right sign in 8, and was off by 0.39 eV (72%) on average. The references are all one laboratory's, from growth that may not have reached equilibrium, and no compound was checked.", "On our structures, mostly of non-metals, VASP's single points repeated 133 of r²SCAN+rVV10's barriers to 0.008 eV on average (1% of their mean size), and 159 reaction energies to 0.012 eV (1%). A finer k-mesh moved such values by under 0.01 eV on average (under 1%), and by 0.17 eV at most.", "Segregation energies can depend more on the k-mesh than that average, where the dopant gives a carrier. A dopant can also give its carrier to the surface's own states, and its energy then needn't have levelled off by the deep reference's layer.", "Energies are electronic ones, extrapolated to no smearing, with no zero-point, thermal or entropy terms and no spin–orbit coupling. They hold for this slab and coverage, and the slab's size wasn't varied for this case."], "values": [{"quantity": "segregation energy to the top atomic layer", "definition": "The neutral slab's energy with the P atom there, less that with it in the sixth atomic layer, so it's negative where the shallower site is favoured. There is one P atom to 125 Å² of the face, so neither state is the dilute bulk's. In a covered site the P atom starts bonded to that site's Cl.", "eV": {"r²SCAN+rVV10": 0.31, "HSE06-D3(BJ)": 0.42, "rev-vdW-DF2": 0.27, "RPBE": 0.21}, "agreement": "The slab's 3 methods with dispersion agree on the sign, and span 0.15 eV, or 48% of r²SCAN+rVV10's value. RPBE, without dispersion, has the same sign as r²SCAN+rVV10."}, {"quantity": "segregation energy to the second atomic layer", "definition": "As for the value before, at this site.", "eV": {"r²SCAN+rVV10": -0.1, "HSE06-D3(BJ)": -0.05, "rev-vdW-DF2": -0.1, "RPBE": -0.04}, "agreement": "The slab's 3 methods with dispersion agree on the sign, and span 0.05 eV. RPBE, without dispersion, has the same sign as r²SCAN+rVV10."}, {"quantity": "segregation energy to the third atomic layer", "definition": "As for the value before, at this site.", "eV": {"r²SCAN+rVV10": 0.0, "HSE06-D3(BJ)": 0.05, "rev-vdW-DF2": -0.01, "RPBE": 0.04}, "agreement": "The slab's 3 methods with dispersion lie on both sides of zero, and span 0.06 eV."}, {"quantity": "segregation energy to the fourth atomic layer", "definition": "As for the value before, at this site.", "eV": {"r²SCAN+rVV10": -0.03, "HSE06-D3(BJ)": 0.02, "rev-vdW-DF2": -0.04, "RPBE": 0.01}, "agreement": "The slab's 3 methods with dispersion lie on both sides of zero, and span 0.06 eV."}, {"quantity": "segregation energy to the top atomic layer, with that site's Cl gone to the gas as ½ Cl₂", "definition": "The energy of the slab with a bare P atom in its top layer and of half a Cl₂ molecule, less that of the wholly covered slab with the P atom in the sixth atomic layer.", "eV": {"r²SCAN+rVV10": 0.25, "HSE06-D3(BJ)": 0.21, "rev-vdW-DF2": 0.14, "RPBE": -0.46}, "agreement": "The slab's 3 methods with dispersion agree on the sign, and span 0.11 eV, or 44% of r²SCAN+rVV10's value. RPBE, without dispersion, has the opposite sign to r²SCAN+rVV10."}], "notes": ["HSE06-D3(BJ)'s values are less sure, since the program warned of the state “P in the second atomic layer”, the state “P in the third atomic layer”, the state “P in the fourth atomic layer” and the state “P in the sixth atomic layer” (gap may close)."], "states": {"about": "All of these are r²SCAN+rVV10's, unless a key names another method. An atom's number is its place in the cell, and a bonded neighbour is any atom within about 1.3 times the sum of the covalent radii, which at a saddle can be a mere contact. Bader's charges are left out where their basins were doubtful, and on a slab with covalent bonds between like atoms, where their signs can mislead. Löwdin's are on another scale, and are too positive by the electrons that their orbitals miss, as their mean shows. Atoms' moments are Hirshfeld's. A slab's gap and edges are those of the whole thin slab at its k-points, surface states and underside included, so they aren't the material's own. Those points omit Γ, so they can overstate even the slab's gap, and serve only to compare states. Where a molecule has no bound empty level, its LUMO is a state of its box. The dipole is the whole cell's, and is positive where its positive end is on top.", "each": [{"state": "P in the top atomic layer", "formula": "Si₁₀₇PH₁₂Cl₁₂", "forms_relaxed_by_dft": 1, "bonded_neighbours_Å": {"P5": "Cl131 2.23, Si2 2.29, Si3 2.29, Si17 2.36"}, "loewdin_charges_e": {"P5": 0.18, "mean of all atoms": 0.04}, "moments_muB": {"cell": 1.0, "P5": 0.3, "Cl131": 0.26, "Si17": 0.14}, "gap_eV": {"r²SCAN+rVV10": 0.78, "HSE06-D3(BJ)": 1.17}, "band_edges_from_the_vacuum_eV": {"r²SCAN+rVV10": {"highest_filled": -5.71, "lowest_empty": -4.93}, "HSE06-D3(BJ)": {"highest_filled": -5.97, "lowest_empty": -4.81}}, "dipole_e_Å": -0.92, "positions_Å": "Si2 3.92 1.46 22.45; Si3 7.61 1.46 22.45; P5 5.77 2.80 22.69; Si17 5.77 3.98 20.65; Cl131 5.77 2.94 24.91"}, {"state": "P in the second atomic layer", "formula": "Si₁₀₇PH₁₂Cl₁₂", "forms_relaxed_by_dft": 1, "bonded_neighbours_Å": {"P17": "Si5 2.27, Si29 2.32, Si21 2.34, Si20 2.34"}, "loewdin_charges_e": {"P17": -0.01, "mean of all atoms": 0.04}, "moments_muB": {"cell": 0.98}, "gap_eV": {"r²SCAN+rVV10": 0.07, "HSE06-D3(BJ)": 0.14}, "band_edges_from_the_vacuum_eV": {"HSE06-D3(BJ)": {"highest_filled": -4.58, "lowest_empty": -4.44}}, "dipole_e_Å": -0.62, "positions_Å": "Si5 5.77 2.73 22.30; P17 5.77 4.11 20.50; Si20 3.83 5.42 20.68; Si21 7.70 5.42 20.68; Si29 5.77 2.70 18.66"}, {"state": "P in the third atomic layer", "formula": "Si₁₀₇PH₁₂Cl₁₂", "forms_relaxed_by_dft": 1, "bonded_neighbours_Å": {"P29": "Si17 2.31, Si41 2.34, Si27 2.35, Si26 2.35"}, "loewdin_charges_e": {"P29": 0.01, "mean of all atoms": 0.04}, "moments_muB": {"cell": 0.99}, "gap_eV": {"r²SCAN+rVV10": 0.07, "HSE06-D3(BJ)": 0.15}, "band_edges_from_the_vacuum_eV": {"HSE06-D3(BJ)": {"highest_filled": -4.7, "lowest_empty": -4.55}}, "dipole_e_Å": -0.68, "positions_Å": "Si17 5.76 4.09 20.52; Si26 3.84 1.36 18.75; Si27 7.69 1.36 18.75; P29 5.76 2.71 18.67; Si41 5.76 4.09 16.77"}, {"state": "P in the fourth atomic layer", "formula": "Si₁₀₇PH₁₂Cl₁₂", "forms_relaxed_by_dft": 1, "bonded_neighbours_Å": {"P41": "Si29 2.33, Si53 2.34, Si45 2.36, Si44 2.36"}, "loewdin_charges_e": {"P41": 0.01, "mean of all atoms": 0.04}, "moments_muB": {"cell": 0.99}, "gap_eV": {"r²SCAN+rVV10": 0.07, "HSE06-D3(BJ)": 0.14}, "band_edges_from_the_vacuum_eV": {"HSE06-D3(BJ)": {"highest_filled": -4.82, "lowest_empty": -4.67}}, "dipole_e_Å": -0.78, "positions_Å": "Si29 5.76 2.70 18.66; P41 5.76 4.07 16.77; Si44 3.84 5.43 16.82; Si45 7.69 5.43 16.82; Si53 5.77 2.70 14.87"}, {"state": "P in the sixth atomic layer", "formula": "Si₁₀₇PH₁₂Cl₁₂", "forms_relaxed_by_dft": 1, "bonded_neighbours_Å": {"P65": "Si77 2.35, Si53 2.35, Si68 2.36, Si69 2.36"}, "loewdin_charges_e": {"P65": 0.0, "mean of all atoms": 0.04}, "moments_muB": {"cell": 0.99}, "gap_eV": {"r²SCAN+rVV10": 0.07, "HSE06-D3(BJ)": 0.15}, "band_edges_from_the_vacuum_eV": {"HSE06-D3(BJ)": {"highest_filled": -4.92, "lowest_empty": -4.77}}, "dipole_e_Å": -0.91, "positions_Å": "Si53 5.76 2.72 14.87; P65 5.76 4.08 12.96; Si68 3.84 5.44 12.96; Si69 7.69 5.44 12.96; Si77 5.77 2.71 11.05"}, {"state": "P in the top atomic layer, without that site's Cl", "formula": "Si₁₀₇PH₁₂Cl₁₁", "forms_relaxed_by_dft": 1, "bonded_neighbours_Å": {"P5": "Si17 2.25, Si2 2.27, Si3 2.27"}, "loewdin_charges_e": {"P5": -0.14, "mean of all atoms": 0.04}, "gap_eV": {"r²SCAN+rVV10": 1.48, "HSE06-D3(BJ)": 1.89}, "band_edges_from_the_vacuum_eV": {"r²SCAN+rVV10": {"highest_filled": -6.19, "lowest_empty": -4.7}, "HSE06-D3(BJ)": {"highest_filled": -6.51, "lowest_empty": -4.61}}, "dipole_e_Å": -0.83, "positions_Å": "Si2 3.98 1.54 22.48; Si3 7.55 1.54 22.48; P5 5.77 2.94 22.56; Si17 5.77 4.01 20.58"}, {"state": "Cl₂ in the gas", "formula": "Cl₂", "bonded_neighbours_Å": {"Cl1": "Cl2 1.99"}, "loewdin_charges_e": {"Cl1": 0.05, "mean of all atoms": 0.05}, "homo_lumo_gap_eV": {"r²SCAN+rVV10": 3.47, "HSE06-D3(BJ)": 4.75}}]}, "run_times": ["r²SCAN+rVV10 relaxation in our DFT code, with the learned potential PET-MAD choosing the steps, 6 runs (131 to 132 atoms): 148 to 833 s each on 16 vCPUs (Intel Xeon).", "r²SCAN+rVV10 single point in our DFT code, with a search for lower electronic states, 6 runs (131 to 132 atoms): 166 to 609 s each on 16 vCPUs (AMD EPYC, Intel Xeon).", "r²SCAN+rVV10 relaxation of a molecule in our DFT code, with the learned potential PET-MAD choosing the steps (2 atoms): 25 s on 8 vCPUs (AMD EPYC).", "r²SCAN+rVV10 single point of a molecule in our DFT code, with a search for lower electronic states (2 atoms): 19 s on 8 vCPUs (AMD EPYC).", "rev-vdW-DF2 single point in our DFT code, with a search for lower electronic states, 6 runs (131 to 132 atoms): 98 to 442 s each on 16 vCPUs (AMD EPYC, Intel Xeon).", "RPBE single point in our DFT code, with a search for lower electronic states, 6 runs (131 to 132 atoms): 81 to 148 s each on 16 vCPUs (AMD EPYC, Intel Xeon).", "HSE06-D3(BJ) single point in our DFT code, with a search for lower electronic states, 6 runs (131 to 132 atoms): 452 to 802 s each on 16 vCPUs (AMD EPYC, Intel Xeon).", "a run of our DFT code that needed more memory (131 atoms): 1,546 s on 16 vCPUs (AMD EPYC).", "ωB97M-V single point in our DFT code, with a search for lower electronic states (131 atoms): 2,794 s on 32 vCPUs (AMD EPYC 9755).", "rev-vdW-DF2 single point of a molecule in our DFT code, with a search for lower electronic states (2 atoms): 15 s on 8 vCPUs (Intel Xeon).", "RPBE single point of a molecule in our DFT code, with a search for lower electronic states (2 atoms): 8 s on 8 vCPUs (Intel Xeon).", "HSE06-D3(BJ) single point of a molecule in our DFT code, with a search for lower electronic states (2 atoms): 13 s on 8 vCPUs (Intel Xeon).", "ωB97M-V single point of a molecule in our DFT code, with a search for lower electronic states (2 atoms): 32 s on 8 vCPUs (Intel Xeon)."]}